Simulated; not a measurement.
{"title": "Co-reactant's ligand exchange, on amorphous InGaZnO₄ with 6.9 OH per nm²: first In(NMe₂)₃ monomer binds at O–H and loses NMe₂ as HNMe₂; and in this step H₂O replaces the grafted group's NMe₂ with OH, releasing HNMe₂", "sort": "co-reactant's ligand exchange", "process": "Steps of this sort occur in a co-reactant's half-cycle of atomic layer deposition. These molecules and this surface are one of many combinations that were calculated for comparison, and need not be a working process.", "equation": "O–In(NMe₂)₂* + H₂O → O–In(NMe₂)(OH)* + HNMe₂", "notation": "A star marks what is bound to the surface. The atoms before a grafted atom count the surface's hydrogens that its ligands have taken, and it may be bonded to more. NMe₂ is dimethylamido.", "surface": "amorphous InGaZnO₄ with 6.9 OH per nm², carrying the product of O–H* + In(NMe₂)₃ → O–In(NMe₂)₂* + HNMe₂. Its In atom is bonded to one O and one OH of the face's own", "molecules": ["In(NMe₂)₃, tris(dimethylamido)indium", "H₂O, water", "HNMe₂, dimethylamine"], "series": [{"series": "on several surfaces: first In(NMe₂)₃ monomer binds at X–H and loses NMe₂ as HNMe₂; and in this step H₂O replaces the grafted group's NMe₂ with OH, releasing HNMe₂", "what_changes": "the surface", "here": "amorphous InGaZnO₄ with 6.9 OH per nm²"}, {"series": "on amorphous InGaZnO₄ with 6.9 OH per nm²: first M(NMe₂)₃ binds at O–H and loses NMe₂ as HNMe₂; and in this step H₂O replaces the grafted group's NMe₂ with OH, releasing HNMe₂", "what_changes": "the central atom M", "here": "In"}, {"series": "on amorphous InGaZnO₄ with 6.9 OH per nm²: first InL₃ binds at O–H and loses L as HL; and in this step H₂O replaces the grafted group's L with OH, releasing HL", "what_changes": "the ligand L", "here": "NMe₂"}], "method": {"slab": "The slab was cut from a glass that the learned potential PET-MAD-S 1.6 quenched from the melt, and that r²SCAN+rVV10 relaxed to zero stress. Its lower part is held, and carries three split water molecules. That potential placed the water, and annealed the slab, and r²SCAN+rVV10 then chose among several forms. This is one patch of 1.2 nm² of one glass, whose sites differ from each other and from other patches'. For this record DFT relaxed all but the 49 held atoms of the slab's 123 (Ga₁₂In₁₃Zn₁₂C₄H₂₅N₂O₅₅), in a periodic cell of 10.83 by 10.76 Å at 88° (1.16 nm²) that is 27.5 Å high.", "dft": "Plane-wave PAW DFT in our DFT code, with a cutoff of 540 eV (around which the plane waves fade out), the Γ point alone, Gaussian smearing of 0.01 eV and a dipole correction. Each gas is one molecule in a box, at the same cutoff. Structures were converged on r²SCAN+rVV10's own forces, to 0.03 eV/Å unless a doubt says otherwise, by our optimiser, in which a learned potential only chooses the next point. Each energy is then a single point with a search for lower electronic states, magnetic ones included. The values in HSE06-D3(BJ), rev-vdW-DF2 and RPBE are such single points on r²SCAN+rVV10's structures, and not those methods' own minima or saddles. RPBE has no dispersion term, so can put a state that dispersion binds, as it does a large adsorbed molecule, far too high.", "search": "Paths were searched with the potential PET-MAD (PET-MAD-S 1.6, learned from r²SCAN without spin), with D3(BJ) added. From 7 choices of reacting atoms it relaxed 198 poses with the bonds half made, tried to climb from 28 of them to saddles, and drove the bonds from 20 other starts, and found 15 paths, repeats included. The choices were of these sorts: at the grafted In, with the molecule's hydrogen going straight to the NMe₂; at the grafted In, with the molecule's proton passed on by an OH bonded to two Zn; at the grafted In, with the molecule's proton passed on by an OH bonded to one Ga and one In. A second learned potential made 144 further searches for saddles and relaxed 200 poses of the adsorbed gas. 3 of the lowest paths were then tried in DFT. The record gives one that runs downhill from the gas if there is one, and otherwise the lowest, preferring those without side reactions. Each saddle has a negative curvature in DFT, and was followed down on both sides. A lower path, or another reaction altogether, may exist. Any barrier between the gas and the path's start wasn't searched for in DFT.", "zero_point_terms": "They are harmonic, from the vibrations of 18 atoms at and around the reacting bonds, with all the others held. Each is for r²SCAN+rVV10's own states, and needn't suit a method whose value is between others.", "warnings": "The optimiser's points go through the program's interface for dynamics, which can warn of a trajectory's energy whenever the search jumps to an unrelated structure. A real change of electronic state at a given structure shows against its single point, and is then listed as a doubt."}, "known_errors": ["This sort of step missed our check against measurements. Against 4 measured apparent activation energies, of silanes with silica's OH and of water with Al–CH₃, with zero-point terms added, r²SCAN+rVV10 was off by 0.27 eV on average (31% of their mean size), and too low in 2. On the same structures the error was 0.26 eV (30%) in HSE06-D3(BJ), 0.28 eV (33%) in rev-vdW-DF2, 0.48 eV (56%) in RPBE. Of 5 differences over 0.3 eV between those cases, r²SCAN+rVV10 had the right sign in 3, and was off by 0.45 eV (55%) on average. One reference was measured in supercritical CO₂, and one is our slope through two measured rates. No barrier of a metal precursor, or on a nitride, was checked. As a rough test of energies, one molecule's ligand exchanges in r²SCAN+rVV10 released this share of a whole cycle's measured heat, which includes the film's condensation: 72% for Al₂O₃.", "In 97 random steps of this kind, searched with one potential, a second search with twice the tries found a path more than 0.1 eV lower, or one with no barrier, in 16, where barriers averaged 0.9 eV. Three slower ones hadn't ended, and neither search can find a mechanism that wasn't among its routes.", "On our structures, mostly of non-metals, VASP's single points repeated 133 of r²SCAN+rVV10's barriers to 0.008 eV on average (1% of their mean size), and 159 reaction energies to 0.012 eV (1%). A finer k-mesh moved such values by under 0.01 eV on average (under 1%), and by 0.17 eV at most.", "Energies are electronic ones, extrapolated to no smearing, with no zero-point, thermal or entropy terms and no spin–orbit coupling. They hold for this slab and coverage, and the slab's size wasn't varied for this case."], "doubts": ["Some of these results are doubtful; see the notes after them."], "reacting_bonds": {"site_and_mechanism": "at the grafted In, with the molecule's proton passed on by an OH bonded to one Ga and one In", "bonds_to_form": ["In105–O124", "H125–O66", "H101–N116"], "bonds_to_break": ["O124–H125", "O66–H101"], "bonds_free_to_break_or_stay": ["In105–N116"]}, "outcome": "Two saddles were found on the path. The path's largest rise is from the path's end to the products apart.", "values": [{"quantity": "barrier", "definition": "The energy of saddle 1 less that of the adsorbed complex. It's the path's largest rise from a minimum to a later saddle. The path itself starts 0.28 eV above the latter, and no barrier between those two was calculated.", "eV": {"r²SCAN+rVV10": 0.35, "HSE06-D3(BJ)": 0.35, "rev-vdW-DF2": 0.35, "RPBE": 0.18}, "agreement": "The slab's 3 methods with dispersion span 0.00 eV, or 0% of r²SCAN+rVV10's value.", "zero_point_term_to_add_eV": {"r²SCAN+rVV10": -0.12}}, {"quantity": "saddle's energy from the gas", "definition": "The energy of saddle 1 less that of the reactants apart. It's negative where the saddle lies below the gas's level.", "eV": {"r²SCAN+rVV10": -0.37, "HSE06-D3(BJ)": -0.31, "rev-vdW-DF2": -0.29, "RPBE": -0.1}, "agreement": "The slab's 3 methods with dispersion agree on the sign, and span 0.08 eV, or 22% of r²SCAN+rVV10's value. RPBE, without dispersion, has the same sign as r²SCAN+rVV10.", "zero_point_term_to_add_eV": {"r²SCAN+rVV10": -0.03}}, {"quantity": "reverse barrier", "definition": "The energy of saddle 1 less that of the path's end. It's the largest such rise on the way back from the path's end.", "eV": {"r²SCAN+rVV10": 1.11, "HSE06-D3(BJ)": 1.05, "rev-vdW-DF2": 0.99, "RPBE": 0.91}, "agreement": "The slab's 3 methods with dispersion span 0.12 eV, or 11% of r²SCAN+rVV10's value.", "zero_point_term_to_add_eV": {"r²SCAN+rVV10": -0.19}}, {"quantity": "largest rise", "definition": "Each method's own largest rise from one state to a later one, between the reactants and the products, among the states that it calculated. In r²SCAN+rVV10 it's from the path's end to the products apart.", "eV": {"r²SCAN+rVV10": 1.48, "HSE06-D3(BJ)": 1.37, "rev-vdW-DF2": 1.31, "RPBE": 0.67}, "agreement": "The slab's 3 methods with dispersion span 0.17 eV, or 11% of r²SCAN+rVV10's value.", "zero_point_term_to_add_eV": {"r²SCAN+rVV10": -0.09}}, {"quantity": "adsorption energy", "definition": "The energy of the adsorbed complex less that of the reactants apart. It's negative where the gas binds, before it reacts. Only places near the reacting sites were searched.", "eV": {"r²SCAN+rVV10": -0.72, "HSE06-D3(BJ)": -0.67, "rev-vdW-DF2": -0.64, "RPBE": -0.28}, "agreement": "The slab's 3 methods with dispersion agree on the sign, and span 0.08 eV, or 11% of r²SCAN+rVV10's value. RPBE, without dispersion, has the same sign as r²SCAN+rVV10.", "zero_point_term_to_add_eV": {"r²SCAN+rVV10": 0.09}}, {"quantity": "reaction energy", "definition": "The energy of the products apart less that of the reactants apart. It's negative where the step releases energy. The surface after was relaxed from this path's end, and may not be in its lowest form.", "eV": {"r²SCAN+rVV10": -0.01, "HSE06-D3(BJ)": 0.01, "rev-vdW-DF2": 0.03, "RPBE": -0.34}, "agreement": "The slab's 3 methods with dispersion lie on both sides of zero, and span 0.04 eV.", "zero_point_term_to_add_eV": {"r²SCAN+rVV10": 0.07}}, {"quantity": "reaction energy to the lowest product found", "definition": "The same equation's energy, to the lowest product of a separate search over sites and conformers, which a learned potential proposed and DFT relaxed. No path to that product was calculated. This case's series take this value. Its route or site, before it relaxed: at the grafted In, with the molecule's proton passed on by an OH bonded to one Ga and one In. In it O82 is bonded to H125, Ga84 and In63; In105 is bonded to O97, O124, O66 and N107; O124 is bonded to H126 and In105; H125 is bonded to O82.", "eV": {"r²SCAN+rVV10": -0.31, "HSE06-D3(BJ)": -0.23, "rev-vdW-DF2": -0.26, "RPBE": -0.63}, "agreement": "The slab's 3 methods with dispersion agree on the sign, and span 0.08 eV, or 26% of r²SCAN+rVV10's value. RPBE, without dispersion, has the same sign as r²SCAN+rVV10."}, {"quantity": "reaction energy before anything leaves", "definition": "The energy of the path's end less that of the reactants apart.", "eV": {"r²SCAN+rVV10": -1.49, "HSE06-D3(BJ)": -1.37, "rev-vdW-DF2": -1.28, "RPBE": -1.01}, "agreement": "The slab's 3 methods with dispersion agree on the sign, and span 0.21 eV, or 14% of r²SCAN+rVV10's value. RPBE, without dispersion, has the same sign as r²SCAN+rVV10.", "zero_point_term_to_add_eV": {"r²SCAN+rVV10": 0.16}}, {"quantity": "desorption energy of what leaves", "definition": "The energy of the products apart less that of the path's end. It includes the surface's relaxation afterwards, and no barrier to it was searched for.", "eV": {"r²SCAN+rVV10": 1.48, "HSE06-D3(BJ)": 1.37, "rev-vdW-DF2": 1.31, "RPBE": 0.67}, "agreement": "The slab's 3 methods with dispersion agree on the sign, and span 0.17 eV, or 11% of r²SCAN+rVV10's value. RPBE, without dispersion, has the same sign as r²SCAN+rVV10.", "zero_point_term_to_add_eV": {"r²SCAN+rVV10": -0.09}}], "rate_constants": {"about": "log₁₀ of rates in s⁻¹ over one saddle at one site, by harmonic transition-state theory. Each takes its method's energies, and r²SCAN+rVV10's quantum vibrations of the atoms that the zero-point terms cover, with those under 50 cm⁻¹ raised to that. The spread is that of the methods with dispersion. It isn't the whole error, since tunnelling, other paths, anharmonic motion and the other atoms' entropy are left out. None is given where a barrier is too low for the theory, or from a molecule that the method binds by under 3kT. They haven't been checked against measurements, and aren't rates of growth or etching.", "tables": [{"of": "From the adsorbed complex over saddle 1. The molecule can desorb instead, so this doesn't rank gases by how readily they react. The products lie above this saddle, so the whole step can be far slower.", "rates": [{"celsius": 100, "log10_per_second": {"r²SCAN+rVV10": 9.6, "HSE06-D3(BJ)": 9.5, "rev-vdW-DF2": 9.6, "RPBE": 11.8}, "spread_in_decades": 0.1}, {"celsius": 200, "log10_per_second": {"r²SCAN+rVV10": 10.2, "HSE06-D3(BJ)": 10.2, "rev-vdW-DF2": 10.3, "RPBE": 12.0}, "spread_in_decades": 0.1}, {"celsius": 300, "log10_per_second": {"r²SCAN+rVV10": 10.6, "HSE06-D3(BJ)": 10.6, "rev-vdW-DF2": 10.7, "RPBE": 12.1}, "spread_in_decades": 0.1}, {"celsius": 400, "log10_per_second": {"r²SCAN+rVV10": 10.9, "HSE06-D3(BJ)": 10.9, "rev-vdW-DF2": 11.0, "RPBE": 12.2}, "spread_in_decades": 0.1}]}, {"of": "Backwards from the path's end over saddle 1. The molecule can desorb instead, so this doesn't rank gases by how readily they react.", "rates": [{"celsius": 100, "log10_per_second": {"r²SCAN+rVV10": 0.2, "HSE06-D3(BJ)": 1.0, "rev-vdW-DF2": 1.8, "RPBE": 2.9}, "spread_in_decades": 1.6}, {"celsius": 200, "log10_per_second": {"r²SCAN+rVV10": 2.9, "HSE06-D3(BJ)": 3.5, "rev-vdW-DF2": 4.2, "RPBE": 5.0}, "spread_in_decades": 1.3}, {"celsius": 300, "log10_per_second": {"r²SCAN+rVV10": 4.6, "HSE06-D3(BJ)": 5.2, "rev-vdW-DF2": 5.7, "RPBE": 6.4}, "spread_in_decades": 1.1}, {"celsius": 400, "log10_per_second": {"r²SCAN+rVV10": 5.9, "HSE06-D3(BJ)": 6.3, "rev-vdW-DF2": 6.8, "RPBE": 7.4}, "spread_in_decades": 0.9}]}]}, "states": {"about": "All of these are r²SCAN+rVV10's, unless a key names another method. An atom's number is its place in the cell, and a bonded neighbour is any atom within about 1.3 times the sum of the covalent radii, which at a saddle can be a mere contact. Energies count from the surface before the step, with any arriving gas far away. An imaginary wavenumber is from DFT's curvature along a direction that the optimiser's model gave, so its size is a lower limit. Stiff vibrations are the harmonic ones above 1300 cm⁻¹, of the atoms around the reacting bonds alone. A slab's gap and edges are those of the whole thin slab at its k-points, surface states and underside included, so they aren't the material's own. Where a molecule has no bound empty level, its LUMO is a state of its box. The dipole is the whole cell's, and is positive where its positive end is on top.", "in_order": [{"state": "the surface before the step", "is": "a minimum", "lengths_Å": {"H101–N116": 3.95, "O66–H101": 0.97, "In105–N116": 2.09}, "bonded_neighbours_Å": {"O66": "H101 0.97, Ga81 2.02, In105 2.11", "H101": "O66 0.97", "In105": "O97 2.02, O66 2.11, N116 2.09, N107 2.25", "N116": "C115 1.46, C117 1.47, In105 2.09"}, "bader_charges_e": {"O66": -1.3, "H101": 0.61, "In105": 1.73, "N116": -1.15}, "gap_eV": {"r²SCAN+rVV10": 1.88, "HSE06-D3(BJ)": 2.84}, "band_edges_from_the_vacuum_eV": {"r²SCAN+rVV10": {"highest_filled": -5.26, "lowest_empty": -3.38}, "HSE06-D3(BJ)": {"highest_filled": -5.89, "lowest_empty": -3.05}}, "dipole_e_Å": 0.04}, {"state": "the arriving gas", "is": "a molecule of H₂O", "lengths_Å": {"O124–H125": 0.96}, "stiff_vibrations_per_cm": [1642, 3811, 3913], "bonded_neighbours_Å": {"O124": "H125 0.96, H126 0.96", "H125": "O124 0.96"}, "bader_charges_e": {"O124": -1.13, "H125": 0.57}, "homo_lumo_gap_eV": {"r²SCAN+rVV10": 7.22, "HSE06-D3(BJ)": 7.97}}, {"state": "the adsorbed complex", "is": "a minimum off the path, the lowest that was found with the gas whole, which may lie at another site", "energy_eV": -0.72, "lengths_Å": {"O124–H125": 0.96, "H126–O97": 1.78, "H126–Ga83": 2.6}, "bonded_neighbours_Å": {"Ga83": "O97 1.83, O71 1.84, O67 1.85, O78 1.86", "O97": "Ga83 1.83, In105 2.04", "O124": "H125 0.96, H126 0.99", "H125": "O124 0.96", "H126": "O124 0.99"}, "bader_charges_e": {"Ga83": 1.92, "O97": -1.27, "O124": -1.21, "H125": 0.57, "H126": 0.62, "sum over the atoms from the gas": -0.02}, "gap_eV": {"r²SCAN+rVV10": 1.83, "HSE06-D3(BJ)": 2.78}, "dipole_e_Å": -0.17}, {"state": "the path's start", "is": "a minimum", "energy_eV": -0.45, "lengths_Å": {"In105–O124": 2.55, "H125–O66": 1.69, "H101–N116": 2.75, "O124–H125": 1.0, "O66–H101": 0.97, "In105–N116": 2.06}, "other_bonds_since_the_reactants": "Ga58–O67, Zn60–O124 and O61–Zn73 formed, and Zn60–O61, O66–Ga81, O67–Zn73 and Zn75–O99 parted"}, {"state": "saddle 1", "is": "a saddle", "energy_eV": -0.37, "lengths_Å": {"In105–O124": 2.38, "H125–O66": 1.27, "H101–N116": 2.56, "O124–H125": 1.17, "O66–H101": 0.97, "In105–N116": 2.06}, "angles_deg": {"H125–O124–In105": 72, "N116–In105–O124": 97, "O124–H125–O66": 153, "H101–O66–H125": 101, "O66–H101–N116": 108, "In105–N116–H101": 68}, "imaginary_wavenumber_per_cm": 500, "bonded_neighbours_Å": {"O66": "H101 0.97, In105 2.31", "H101": "O66 0.97", "In105": "O97 2.02, O66 2.31, O124 2.38, N116 2.06, N107 2.27", "N116": "C115 1.45, C117 1.45, In105 2.06", "O124": "H126 1.01, H125 1.17, Zn60 1.99, In105 2.38", "H125": "O124 1.17"}, "bader_charges_e": {"O66": -1.23, "H101": 0.57, "In105": 1.79, "N116": -1.19, "O124": -1.3, "H125": 0.63}, "gap_eV": {"r²SCAN+rVV10": 0.97, "HSE06-D3(BJ)": 1.95}, "dipole_e_Å": -0.19, "other_bonds_since_the_reactants": "Ga58–O67, Zn60–O124 and O61–Zn73 formed, and Zn60–O61, O66–Ga81, O67–Zn73 and Zn75–O99 parted"}, {"state": "intermediate 1", "is": "a minimum", "energy_eV": -0.63, "lengths_Å": {"In105–O124": 2.14, "H125–O66": 0.97, "H101–N116": 1.82, "O124–H125": 2.04, "O66–H101": 1.0, "In105–N116": 2.11}, "other_bonds_since_the_reactants": "Ga58–O67, Zn60–O124 and O61–Zn73 formed, and Zn60–O61, O66–Ga81, O66–In105, O67–Zn73 and Zn75–O99 parted"}, {"state": "saddle 2", "is": "a saddle", "energy_eV": -0.59, "lengths_Å": {"In105–O124": 2.13, "H125–O66": 0.97, "H101–N116": 1.43, "O124–H125": 2.23, "O66–H101": 1.13, "In105–N116": 2.16}, "angles_deg": {"H125–O124–In105": 76, "N116–In105–O124": 100, "O124–H125–O66": 115, "H101–O66–H125": 104, "O66–H101–N116": 151, "In105–N116–H101": 76}, "imaginary_wavenumber_per_cm": 417, "bonded_neighbours_Å": {"O66": "H125 0.97, H101 1.13, In105 2.44", "H101": "O66 1.13", "In105": "O97 2.03, O124 2.13, O66 2.44, N116 2.16, N107 2.28", "N116": "C115 1.46, C117 1.46, In105 2.16", "O124": "H126 0.99, Zn60 1.95, In105 2.13", "H125": "O66 0.97"}, "bader_charges_e": {"O66": -1.23, "H101": 0.57, "In105": 1.81, "N116": -1.19, "O124": -1.3, "H125": 0.59}, "gap_eV": {"r²SCAN+rVV10": 2.15, "HSE06-D3(BJ)": 3.14}, "dipole_e_Å": 0.03, "other_bonds_since_the_reactants": "Ga58–O67, Zn60–O124 and O61–Zn73 formed, and Zn60–O61, O66–Ga81, O67–Zn73 and Zn75–O99 parted"}, {"state": "the path's end", "is": "a minimum", "energy_eV": -1.49, "lengths_Å": {"In105–O124": 2.12, "H125–O66": 0.97, "H101–N116": 1.02, "O124–H125": 2.66, "O66–H101": 3.13, "In105–N116": 2.31}, "bonded_neighbours_Å": {"O66": "H125 0.97, In105 2.09", "H101": "N116 1.02", "In105": "O97 2.06, O66 2.09, O124 2.12, N116 2.31, N107 2.31", "N116": "H101 1.02, C115 1.47, C117 1.48, In105 2.31", "O124": "H126 0.98, Zn60 1.91, In105 2.12", "H125": "O66 0.97"}, "bader_charges_e": {"O66": -1.23, "H101": 0.39, "In105": 1.86, "N116": -1.09, "O124": -1.31, "H125": 0.56}, "gap_eV": {"r²SCAN+rVV10": 2.21, "HSE06-D3(BJ)": 3.34}, "dipole_e_Å": 0.25, "other_bonds_since_the_reactants": "Ga58–O67, Zn60–O124 and O61–Zn73 formed, and Zn60–O61, O66–Ga81, O67–Zn73 and Zn75–O99 parted"}, {"state": "the surface after the step", "is": "a minimum", "lengths_Å": {"In105–O124": 2.09, "H125–O66": 0.97, "O124–H125": 2.69}, "stiff_vibrations_per_cm": [3221, 3744], "bonded_neighbours_Å": {"O66": "H125 0.97, In105 2.04", "In105": "O97 2.02, O66 2.04, O124 2.09, N107 2.27", "O124": "H126 0.99, Zn60 1.93, In105 2.09", "H125": "O66 0.97"}, "bader_charges_e": {"O66": -1.21, "In105": 1.84, "O124": -1.29, "H125": 0.57}, "gap_eV": {"r²SCAN+rVV10": 2.19, "HSE06-D3(BJ)": 3.32}, "band_edges_from_the_vacuum_eV": {"r²SCAN+rVV10": {"highest_filled": -6.02, "lowest_empty": -3.83}, "HSE06-D3(BJ)": {"highest_filled": -6.82, "lowest_empty": -3.5}}, "dipole_e_Å": -0.24, "other_bonds_since_the_reactants": "Ga58–O67, Zn60–O124 and O61–Zn73 formed, and Zn60–O61, O66–Ga81, O67–Zn73 and Zn75–O99 parted"}, {"state": "the leaving gas", "is": "a molecule of C₂H₇N", "lengths_Å": {"H101–N116": 1.01}, "bonded_neighbours_Å": {"H101": "N116 1.01", "N116": "H101 1.01, C117 1.45, C115 1.45"}, "bader_charges_e": {"H101": 0.34, "N116": -1.03}, "homo_lumo_gap_eV": {"r²SCAN+rVV10": 5.15, "HSE06-D3(BJ)": 5.6}}]}, "structures": {"about": "Positions in Å of the reacting groups and the atoms that hold them, with the vacuum along +z. The slab is periodic in its plane, so two bonded atoms may be printed a cell apart. The minima and saddles are r²SCAN+rVV10's.", "the path's start": "Zn60 4.11 8.62 14.09; O66 4.18 5.90 17.06; O97 6.67 9.01 17.18; H101 3.48 5.94 17.72; In105 5.51 7.46 17.79; N107 7.36 6.15 17.81; C115 4.37 6.71 20.51; N116 4.45 7.76 19.53; C117 4.49 9.07 20.14; H118 5.21 6.70 21.23; H119 3.45 6.80 21.11; H120 4.34 5.72 20.03; H121 4.57 9.85 19.38; H122 3.57 9.26 20.72; H123 5.34 9.20 20.84; O124 3.80 8.22 16.05; H125 3.64 7.24 16.19; H126 3.01 8.73 16.48", "saddle 1": "Zn60 4.11 8.57 14.13; O66 4.09 5.95 16.98; O97 6.74 9.11 17.16; H101 3.46 5.99 17.71; In105 5.50 7.62 17.74; N107 7.29 6.22 17.78; C115 4.36 6.83 20.45; N116 4.25 7.78 19.37; C117 3.96 9.11 19.86; H118 5.14 7.08 21.19; H119 3.41 6.77 21.01; H120 4.58 5.82 20.07; H121 3.87 9.82 19.03; H122 3.00 9.12 20.39; H123 4.72 9.50 20.56; O124 3.89 8.13 16.06; H125 3.78 7.00 16.33; H126 3.11 8.63 16.48", "saddle 2": "Zn60 4.11 8.55 14.18; O66 4.01 5.72 17.24; O97 6.82 9.12 17.16; H101 3.82 6.25 18.23; In105 5.47 7.66 17.54; N107 7.25 6.24 17.70; C115 4.69 6.61 20.43; N116 4.17 7.23 19.21; C117 3.19 8.26 19.54; H118 5.28 7.31 21.04; H119 3.85 6.26 21.05; H120 5.30 5.75 20.19; H121 2.75 8.68 18.64; H122 2.38 7.83 20.14; H123 3.63 9.08 20.13; O124 4.02 8.27 16.11; H125 3.43 6.18 16.61; H126 3.23 8.71 16.51", "the path's end": "Zn60 4.10 8.59 14.11; O66 4.15 5.70 17.46; O97 6.67 8.96 17.14; H101 3.16 8.45 18.58; In105 5.30 7.44 17.33; N107 7.20 6.18 17.71; C115 4.06 7.81 20.29; N116 4.09 8.49 18.99; C117 4.44 9.92 19.11; H118 5.05 7.85 20.74; H119 3.35 8.28 20.98; H120 3.79 6.76 20.14; H121 4.39 10.38 18.12; H122 3.75 10.43 19.79; H123 5.46 10.01 19.47; O124 3.89 8.26 15.99; H125 3.27 5.98 17.18; H126 3.12 8.69 16.42"}, "notes_on_the_results": {"doubts": ["One of the potential's lowest adsorbed complexes reacted as DFT relaxed it, by this step or another, so there may be a way with no barrier, or a deeper well before the saddle."]}, "run_times": ["search for the lowest product with the learned potential PET-MAD and D3(BJ), 2 runs (126 to 133 atoms): 503 to 754 s each on 16 vCPUs (AMD EPYC).", "first guesses at the step's saddles with the learned potential PET-MAD and D3(BJ), 2 runs (126 to 133 atoms): 416 to 620 s each on 16 vCPUs (AMD EPYC).", "relaxations with a learned potential, and not DFT, 3 runs (116 to 126 atoms): 33 to 47 s each on one shared H100.", "checks of the proposed structures with the learned potential PET-MAD and D3(BJ), 3 runs (126 to 133 atoms): 61 to 256 s each on 8 vCPUs (AMD EPYC, Intel Xeon).", "r²SCAN+rVV10 relaxation in our DFT code, with the learned potential PET-MAD choosing the steps, 13 runs (105 to 126 atoms): 49 to 228 s each on 16 vCPUs (AMD EPYC, Intel Xeon).", "r²SCAN+rVV10 single point in our DFT code, with a search for lower electronic states, 18 runs (105 to 126 atoms): 45 to 221 s each on 16 vCPUs (AMD EPYC, Intel Xeon).", "r²SCAN+rVV10 relaxation of a molecule in our DFT code, with the learned potential PET-MAD choosing the steps (28 atoms): 374 s on 16 vCPUs (Intel Xeon).", "r²SCAN+rVV10 single point of a molecule in our DFT code, with a search for lower electronic states (28 atoms): 30 s on 16 vCPUs (AMD EPYC).", "search for the step's paths with the learned potential PET-MAD and D3(BJ) (126 atoms): 7,955 s on 16 vCPUs (AMD EPYC).", "searches for saddles and their ends with a learned potential, and not DFT, 3 runs (126 atoms): 22 to 614 s each on one shared H100.", "turning groups about their bonds, with no energies: 4 s on 4 vCPUs (Intel Xeon).", "r²SCAN+rVV10 relaxation of a molecule in our DFT code, with the learned potential PET-MAD choosing the steps, 3 runs (3 to 10 atoms): 12 to 37 s each on 8 vCPUs (AMD EPYC, Intel Xeon).", "r²SCAN+rVV10 single point of a molecule in our DFT code, with a search for lower electronic states, 3 runs (3 to 10 atoms): 15 to 37 s each on 8 vCPUs (AMD EPYC, Intel Xeon).", "r²SCAN+rVV10 search for saddles and their ends in our DFT code, with the learned potential PET-MAD choosing the steps (126 atoms): 1,628 s on 16 vCPUs (Intel Xeon).", "rev-vdW-DF2 single point in our DFT code, with a search for lower electronic states, 2 runs (116 to 123 atoms): 71 to 129 s each on 16 vCPUs (Intel Xeon).", "RPBE single point in our DFT code, with a search for lower electronic states, 2 runs (116 to 123 atoms): 32 to 106 s each on 16 vCPUs (AMD EPYC, Intel Xeon).", "HSE06-D3(BJ) single point in our DFT code, with a search for lower electronic states, 2 runs (116 to 123 atoms): 17 to 31 s each on one H100.", "ωB97M-V single point in our DFT code, with a search for lower electronic states (116 atoms): 28 s on one H100.", "rev-vdW-DF2 single point of a molecule in our DFT code, with a search for lower electronic states, 2 runs (3 to 10 atoms): 11 to 28 s each on 8 vCPUs (AMD EPYC, Intel Xeon).", "RPBE single point of a molecule in our DFT code, with a search for lower electronic states, 2 runs (3 to 10 atoms): 6 to 25 s each on 8 vCPUs (AMD EPYC).", "HSE06-D3(BJ) single point of a molecule in our DFT code, with a search for lower electronic states, 2 runs (3 to 10 atoms): 12 to 57 s each on 8 vCPUs (AMD EPYC, Intel Xeon).", "rev-vdW-DF2 single points on 5 structures in our DFT code, with a search for lower electronic states (126 atoms): 368 s on 16 vCPUs (AMD EPYC 9755).", "RPBE single points on 5 structures in our DFT code, with a search for lower electronic states (126 atoms): 304 s on 16 vCPUs (Intel Xeon).", "HSE06-D3(BJ) single points on 5 structures in our DFT code, with a search for lower electronic states (126 atoms): 77 s on one H100.", "r²SCAN+rVV10 force constants by finite differences in our DFT code, 6 runs (116 to 126 atoms): 418 to 4,139 s each on 16 vCPUs (AMD EPYC, Intel Xeon).", "r²SCAN+rVV10 force constants by finite differences in our DFT code, 2 runs (3 to 10 atoms): 35 to 488 s each on 8 vCPUs (AMD EPYC, Intel Xeon)."]}